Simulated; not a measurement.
{"formula": "CaHfO3", "space_group": "Pnma", "property": "band gap under pressure", "method": {"name": "r²SCAN, from cells of slightly less and more volume with the shape and atoms relaxed, at 0 K", "program": "dft", "known_error": "In our tests of r²SCAN on nine mostly stiff crystals without moments, the gap's dE/d ln V was on average 1.0 eV from the measured one and its dE/dP 7 meV per GPa, though a soft crystal's error per GPa can be many times that."}, "notes": ["The slopes leave out spin–orbit coupling, which can change them.", "The remaining notes are on the crystal's structure and ground state.", "The gap in r²SCAN is typically 20 to 30% too narrow, by our tests."], "structure": {"cell": {"a": 5.734, "b": 7.969, "c": 5.555}, "sites": [["Ca", "4c", 0.0503, 0.25, 0.4869], ["Hf", "4a", 0, 0, 0], ["O", "4c", 0.4616, 0.25, 0.604], ["O", "8d", 0.2013, 0.555, 0.6987]], "relaxed_in": "r²SCAN", "starting_structure": "a calculated one from the Materials Project"}, "values": {"gap_slope_with_pressure_meV_per_GPa": 10.4, "gap_slope_with_log_volume_eV": -1.76, "least_direct_gap_slope_with_log_volume_eV": -1.76, "hydrostatic_bulk_modulus_GPa": 170}, "ground_state": {"method": "r²SCAN", "program": "dft", "energy_above_hull_meV_per_atom": 0, "band_gap_eV": 5.04, "band_gap_with_spin_orbit_eV": 4.98, "magnetic_order": "none"}, "notes_on_the_results": {"notes": ["With 2% less and more volume (steps of 0.02 in ln V), and the shape and atoms relaxed, the pressure changes by +3.53 and −3.25 GPa, which is a bulk modulus of 170 GPa. Each 1% of volume changes a by 0.29%, b by 0.35% and c by 0.36%.", "The r²SCAN gap changes by +34 meV when squeezed and by −36 meV when stretched, so dE/d ln V is −1.76 eV and dE/dP is 10.4 meV per GPa.", "The gap stays direct, so the least direct gap has nearly the same slope."]}, "run_times": {"this_property": ["r²SCAN relaxation in a fixed cell, 6 runs (20 atoms, 150 k-points): from 12 s (2 steps) to 20 s (3 steps) on 16 vCPUs (AMD EPYC), summing to 92 s.", "r²SCAN single point with band energies, 3 runs (20 atoms, 36 k-points, bands at 47 k-points): 7 to 9 s each on 16 vCPUs (AMD EPYC), summing to 25 s.", "Together these used 31 vCPU-minutes."]}}